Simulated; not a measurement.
{"formula": "Ca2CoTeO6", "space_group": "P2_1/c", "property": "lattice thermal conductivity", "of": {"temperature_K": 600}, "method": {"name": "the phonons' Boltzmann equation with three-phonon, four-phonon and isotope scattering but none by spins, and wave-like tunnelling between branches, on forces from r²SCAN+U", "program": "The DFT code, phono3py 4.13 and FourPhonon 1.3, with our own scripts for the force constants", "known_error": "In our test of r²SCAN near 300 K on 7 crystals with such strongly damped phonons, it was typically a factor of 1.4 from the measured value, and mostly too low. None of those was a metal or a magnet, or held hydrogen."}, "notes": ["The crystal is taken as perfectly ordered, and any mixing of its elements on one kind of site, as in a solid solution, would usually lower the conductivity, and greatly if their masses differ widely.", "The conductivity is a mean over directions, for the perfect lattice as it is at 0 K, whether or not that survives to this temperature.", "The force constants were fitted to the forces in 36 randomly displaced supercells, with Born charges found by perturbation theory with PBEsol+U, on the crystal as relaxed in that, with a U of 3.32 eV on Co.", "The strongest bonds set the cubic forces' share, which says little of a loosely held atom.", "The carriers' medians are weighted by the heat that each mode carries, and that of the free path needn't be the product of the other two. These medians follow whichever modes still carry the heat, so more scattering can raise them.", "Branches are counted from the lowest at each wavevector.", "The phonons' mesh has 315 wavevectors, and a listed mode's share of the heat is that of all its equivalent wavevectors together. The modes nearest Γ also stand for the longer waves that the mesh misses, so their shares, and those of the lowest frequencies, depend on the mesh. The four-phonon rates are sampled at random, so the lifetime and share of a mode that is scattered mostly that way can be far off.", "Tunnelling between branches is in the conductivity, and is left out of the shares of the heat and of the medians.", "The grains' walls are taken to scatter every phonon. The values by axis within one grain have the bulk crystal's tunnelling.", "An element's sites are numbered in the order in which the structure lists them.", "The heat capacity and the diffusivity too are the vibrations' alone.", "Wavevectors q are in the reciprocal axes of the conventional cell.", "The values leave out spin–orbit coupling.", "The remaining notes are on the crystal's structure and ground state.", "In our tests on oxides, the gap in r²SCAN with a U missed measured ones by 0.5 eV on average, and was about as often too wide as too narrow.", "r²SCAN+U can choose the wrong magnetic order, or give one to a crystal that really has none."], "caution": "Some of these results are doubtful; see the notes after them.", "structure": {"cell": {"a": 5.45, "b": 5.613, "c": 9.418, "beta": 125.03}, "sites": [["Ca", "4e", 0.2348, 0.0548, 0.7487], ["Co", "2a", 0, 0, 0], ["Te", "2d", 0.5, 0, 0.5], ["O", "4e", 0.1676, 0.1914, 0.454], ["O", "4e", 0.2607, 0.7168, 0.4468], ["O", "4e", 0.3568, 0.0331, 0.2602]], "relaxed_in": "r²SCAN+U (U = 2.3 eV on Co)", "starting_structure": "a calculated one from the Materials Project"}, "values": {"conductivity_W_per_m_K": 2.7, "conductivity_by_axis_W_per_m_K": {"a": 2.6, "b": 2.6, "c": 2.7}, "principal_conductivities_W_per_m_K": [2.6, 2.6, 3.0], "isotopically_pure_conductivity_W_per_m_K": 2.7, "conductivity_in_100_nm_grains_W_per_m_K": 2.4, "conductivity_by_axis_within_one_100_nm_grain_W_per_m_K": {"a": 2.3, "b": 2.3, "c": 2.4}, "frequency_below_which_heat_is_carried_in_100_nm_grains_cm-1": {"50%": 84, "90%": 251}, "percent_of_heat_by_the_lowest_three_branches_in_100_nm_grains": 67, "lattice_thermal_diffusivity_mm2_per_s": 0.84, "isochoric_heat_capacity_MJ_per_m3_K": 3.27, "heat_carriers": {"median_free_path_nm": 11, "median_speed_km_per_s": 3.3, "median_lifetime_ps": 2.8, "percent_of_heat_capacity_that_carries_half_the_heat": 0.67}, "frequency_below_which_heat_is_carried_cm-1": {"50%": 79, "90%": 216}, "percent_of_heat_by_frequency_cm-1": {"0 to 50": 20, "50 to 100": 48, "100 to 150": 15, "150 to 200": 5, "200 to 250": 3, "250 to 300": 1, "300 to 350": 1, "350 to 400": 0, "400 to 450": 1, "over 450": 5}, "percent_of_heat_by_branch": {"1": 20, "2": 25, "3": 27, "4": 6, "5": 2, "6": 1, "7 to 60": 19}, "modes_that_carry_the_most_heat": [{"branch": 3, "at": "q = (1/9, 0, 0)", "equivalent_wavevectors": 2, "frequency_cm-1": 57, "speed_km_per_s": 6.7, "lifetime_ps": 9.1, "percent_of_heat": 3.8}, {"branch": 3, "at": "q = (1/9, 0, −1/5)", "equivalent_wavevectors": 2, "frequency_cm-1": 51, "speed_km_per_s": 6.4, "lifetime_ps": 9.0, "percent_of_heat": 3.3}, {"branch": 3, "at": "q = (0, 1/7, 0)", "equivalent_wavevectors": 2, "frequency_cm-1": 57, "speed_km_per_s": 6.5, "lifetime_ps": 7.0, "percent_of_heat": 3.2}, {"branch": 3, "at": "q = (0, 1/7, 1/5)", "equivalent_wavevectors": 4, "frequency_cm-1": 85, "speed_km_per_s": 6.6, "lifetime_ps": 4.1, "percent_of_heat": 3.0}, {"branch": 3, "at": "q = (1/9, 1/7, 0)", "equivalent_wavevectors": 4, "frequency_cm-1": 79, "speed_km_per_s": 6.3, "lifetime_ps": 3.7, "percent_of_heat": 2.5}, {"branch": 2, "at": "q = (0, 1/7, 0)", "equivalent_wavevectors": 2, "frequency_cm-1": 35, "speed_km_per_s": 4.1, "lifetime_ps": 13, "percent_of_heat": 2.4}, {"branch": 2, "at": "q = (0, 0, 1/5)", "equivalent_wavevectors": 2, "frequency_cm-1": 37, "speed_km_per_s": 4.1, "lifetime_ps": 13, "percent_of_heat": 2.1}, {"branch": 3, "at": "q = (1/9, 1/7, −1/5)", "equivalent_wavevectors": 4, "frequency_cm-1": 76, "speed_km_per_s": 6.2, "lifetime_ps": 2.9, "percent_of_heat": 1.9}], "heat_capacity_weighted_anharmonic_linewidth_percent_of_frequency": 4.9, "cubic_forces_at_classical_thermal_displacements_percent_of_harmonic": 20, "four_phonon_percent_of_heat_carrying_phonons_scattering": 15, "tunnelling_percent_of_conductivity": 24}, "ground_state": {"method": "r²SCAN+U", "program": "dft", "energy_above_hull_meV_per_atom": 0, "magnetic_order": "antiferromagnetic"}, "notes_on_the_results": {"notes": ["The direction of the lowest principal value lies 19° from a.", "The forces are those of the antiferromagnetic state that was calculated, at 0 K. Its spins or orbitals then have less symmetry than the crystal, so the fit averages the force constants over their domains, and misses the harmonic forces by 0.3%. Heat that the spins carry is left out, and so is their scattering of phonons. That scattering would lower the lattice's part, above all where the spins are disordered. In our test at 300 K, MnF₂, MnO and MnTe, and NiO and Fe₂O₃ with a U, came out at 0.7 to 1.4 times their measured conductivities, but Cr₂O₃ at 3.4 times.", "The conductivity would be 16% higher without four-phonon scattering, and unchanged in the relaxation-time approximation.", "Our own correction for the longest sound waves, which phono3py's mesh samples poorly, gives 12% of the conductivity.", "Tunnelling isn't calculated again for the mean values without four-phonon scattering, with one isotope of each element and in grains, but is held at 0.67 W/(m K).", "By the fitted force constants, the lowest optical mode at Γ is 105 cm⁻¹, moving the atoms mostly along a, with 45% of its kinetic energy on Te, 27% on O (14% on O1 and 10% on O2) and 25% on Ca; and the lowest mode of the waves that double the cell, at q = (0, 0, 1/2), is 75 cm⁻¹, moving the atoms mostly along a, with 38% of its kinetic energy on Te, 27% on O (10% on O1), 22% on Ca and 14% on Co.", "At 600 K its phonons are strongly damped. Heat then also shifts their frequencies, which is left out, and can change the value by a third or more.", "A separate calculation of its harmonic spectrum, by frozen waves, found no imaginary mode at its own wavevectors."]}, "run_times": {"this_property": ["Drawing of randomly displaced supercells: 4 s on 4 vCPUs (AMD EPYC).", "r²SCAN+U single point, 40 runs (spin-polarised): from 60 s (120 atoms, 4 k-points) to 9.5 min (200 atoms, 4 k-points) on 16 vCPUs (AMD EPYC), summing to 1.9 h.", "PBEsol+U single point, 3 runs (40 atoms, spin-polarised): from 17 s (24 k-points) to 40 s (90 k-points) on 16 vCPUs (AMD EPYC), summing to 75 s.", "PBEsol+U search for the lowest filling of the orbitals (40 atoms, 8 k-points, spin-polarised, light settings): 3.0 min on 4 vCPUs (AMD EPYC).", "PBEsol+U relaxation (40 atoms, 24 k-points, spin-polarised, 6 steps): 32 s on 16 vCPUs (AMD EPYC).", "PBEsol+U single point with band energies, 2 runs (40 atoms, 90 k-points, spin-polarised): 42 s (bands at 15 k-points) and 2.0 min (bands at 112 k-points) on 16 vCPUs (AMD EPYC).", "PBEsol+U DFPT permittivity and Born charges with their ground state (40 atoms, 36 k-points, 4×4×4 k-mesh for the field's response in a reduced basis, spin-polarised): 16 min on 16 vCPUs (AMD EPYC).", "phono3py and FourPhonon, phonon Boltzmann transport with three-phonon scattering and randomly sampled four-phonon processes, after a fit of force constants to given forces (20 atoms, 315 three-phonon q-points): 5.4 min on 16 vCPUs (AMD EPYC).", "Together these used 38 vCPU-hours."]}}